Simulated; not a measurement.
{"formula": "CoTeSe", "space_group": "P2_13", "property": "plasma frequency and Fermi velocity", "method": {"name": "r²SCAN", "program": "The DFT code and BoltzTraP2 26.3.1", "known_error": "In our tests on 28 metals, its plasma frequencies missed the measured ones by 13% in the median and were mostly too high, most of all in the magnets Fe and FeSn, at 1.7 and 2.6 times the measured."}, "notes": ["BoltzTraP2 interpolated the bands from 902 irreducible k-points. The sums over the Fermi surface are at 300 K, without spin–orbit coupling. The plasma frequency is Drude's, unscreened. All electrons are taken to have one mean free path λ, which isn't calculated. Correlations that make electrons heavier are left out.", "These are the figures of the magnetic order that is given, and can change much with that order.", "The remaining notes are on the crystal's structure and ground state.", "Without a U, r²SCAN can turn an insulating sulfide or selenide with moments into a metal, as r²SCAN did GaV₄S₈ in our tests, though most such metals had no gap in HSE06 either.", "r²SCAN can give a metal moments that are too large, or that the real one lacks, and can choose the wrong order."], "caution": "The crystal's structure or ground state is in some doubt; see the notes after the results.", "structure": {"cell": {"a": 6.14}, "sites": [["Co", "4a", 0.0077, 0.0077, 0.0077], ["Te", "4a", 0.3737, 0.3737, 0.3737], ["Se", "4a", 0.6219, 0.6219, 0.6219]], "relaxed_in": "r²SCAN", "starting_structure": "a calculated one from the Alexandria database"}, "values": {"plasma_frequency_eV": 1.85, "rms_fermi_velocity_1e5_m_per_s": 2.69, "resistivity_times_mean_free_path_1e-16_ohm_m2": 43.3, "spin_polarisation_of_current_percent": 92}, "ground_state": {"method": "r²SCAN", "program": "dft", "energy_above_hull_meV_per_atom": 22, "magnetic_order": "ferromagnetic"}, "notes_on_the_results": {"notes": ["The mean plasma frequency is 1.81 eV for the majority spin and 0.37 eV for the minority spin, which add in squares. In these sums the two spins have 0.34 and 0.01 states per eV and atom, with root-mean-square velocities of 2.67 and 3.35 × 10⁵ m/s. With one relaxation time, the current's spin polarisation is 92%, in favour of the majority spin.", "The remaining notes are on the crystal's structure and ground state.", "The Co ions lie on a symmetry axis and, by a rough count from the net moment, may have their d level partly filled, and no run started from a Jahn–Teller distortion that alternates from ion to ion. So r²SCAN could have missed a gap that needs such a distortion, or an order of the orbitals or charges."]}, "run_times": {"this_property": ["r²SCAN single point with band energies, 10 runs (12 atoms, 432 k-points, spin-polarised): from 18 s (bands at 35 k-points) to 98 s (bands at 320 k-points) on 16 vCPUs, summing to 9.3 min.", "BoltzTraP2, band interpolation and Boltzmann transport, 5 runs (12 atoms, 9 bands): from 3 s (35 irreducible k-points) to 12 s (902 irreducible k-points) on 4 vCPUs (AMD EPYC), summing to 30 s.", "Together these used 2.5 vCPU-hours."]}}